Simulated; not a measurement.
{"formula": "HfZr2FeCu2Al3", "space_group": "Amm2", "property": "magnetic ground state among collinear orders", "method": {"name": "r²SCAN", "program": "dft", "known_error": "On metals of V to Ni other than oxides and halides in our tests, it told rightly whether a magnet has a net moment or is an antiferromagnet in 82 of 96, made strong magnets' net moments 14% too large on average, and gave moments to 13 of 22 that have no magnetic order. Its competing phases and elements may have used any of our builds. Put on one zero, their energies agreed within 0.13 meV per atom in nine of ten, but about one magnetic run in fifty ended in another state."}, "notes": ["The moments are spins alone, and a site's is that within a sphere whose radius is about 0.4 of its atom's shortest bond.", "The values with spin–orbit coupling rest on a further run, with no atom moved and the spins started along c. All the others leave it out.", "r²SCAN puts the magnetic metals Cr, Fe and Co too low in energy beside many of their compounds, so one that has been made can seem unstable, most of all where that element is among its competing phases.", "Plain r²SCAN's moments in the antiferromagnetic metals that we tested were about right where the measured ones are large, but 1 to 2 μB too high where those are about 2 μB or less. Plain r²SCAN also gives moments, small or large, to many metals that have no magnetic order."], "caution": "Some of these results are doubtful; see the notes after them.", "structure": {"cell": {"a": 4.079, "b": 11.1, "c": 6.485}, "sites": [["Hf", "2a", 0, 0, 0], ["Zr", "4d", 0, 0.2054, 0.3839], ["Fe", "2a", 0, 0, 0.5971], ["Cu", "4e", 0.5, 0.1644, 0.0894], ["Al", "2b", 0.5, 0, 0.3497], ["Al", "4e", 0.5, 0.1216, 0.7113]], "relaxed_in": "r²SCAN", "starting_structure": "a calculated one from the Open Quantum Materials Database"}, "values": {"magnetic_order": "antiferromagnetic", "kind_of_order_is_decided_in_this_method": true, "net_moment_μB_per_formula_unit": 0.0, "site_moments_μB": {"Hf": [0.09, -0.09], "Zr": [0.17, -0.17], "Fe": [1.7, -1.7]}, "with_spin_orbit": {"sizes_of_spin_moments_μB": {"Zr": 0.16, "Fe": 1.69}}, "without_it_on_the_same_k_points": {"sizes_of_spin_moments_μB": {"Zr": 0.16, "Fe": 1.69}}, "list_of_orders": [{"order": "the ground state's order (spins opposed in all of the Fe–Fe pairs at 4.09 Å and all at 6.41 Å)", "energy_meV_per_magnetic_atom": -41}, {"order": "spins opposed in all of the Fe–Fe pairs at 4.09 Å and 3/4 at 6.41 Å", "energy_meV_per_magnetic_atom": -41}, {"order": "spins opposed in all of the Fe–Fe pairs at 4.09 Å and half at 6.41 Å", "energy_meV_per_magnetic_atom": -39}, {"order": "spins opposed in none of the Fe–Fe pairs at 4.09 Å and all at 6.41 Å (1.4 μB on Fe)", "energy_meV_per_magnetic_atom": -18.9}, {"order": "parallel spins (1.3 μB on Fe)", "energy_meV_per_magnetic_atom": 0}]}, "ground_state": {"method": "r²SCAN", "program": "dft", "energy_above_hull_meV_per_atom": 64}, "notes_on_the_results": {"notes": ["By their coarse meshes of k-points, the list's energies can be several meV off.", "Spins are opposed in all of the Fe–Fe pairs at 4.08 Å. The spins form alternating (120) layers, 3.3 Å apart.", "This is the lowest state found from 12 collinear starts. The list's distances and energies, per Fe, are from rougher runs with fewer k-points, on the structure relaxed from parallel spins. With the two compared states relaxed and with the full k-points, this state lies 46 meV per Fe below parallel spins. The list leaves out further states, from −17.3 up.", "By our own fit to the orders' energies, the couplings compete. So a non-collinear order, which this search leaves out, may be lower."]}}